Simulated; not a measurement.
{"formula": "Hf3Ti2Sn3", "space_group": "P6_3/mcm", "property": "electric field gradients and quadrupole couplings", "method": {"name": "r²SCAN", "program": "dft", "known_error": "In our tests on 74 crystals, 83 quadrupole couplings of various elements lay typically 10% from the measured ones, and within 25% four times in five, though small ones can be far off."}, "notes": ["The gradients are for atoms at rest. Vzz is the tensor's principal value of largest size. A coupling is the size of eQVzz/h, for the isotope's tabulated quadrupole moment Q (Stone, IAEA, INDC(NDS)-0833, 2021).", "Spin–orbit coupling is left out, which can move the gradients at and beside Hf and Sn. In our tests it moved some heavy elements' by next to nothing, and Bi's in Bi₂Se₃ by over half."], "caution": "Some of these results are doubtful; see the notes after them.", "values": {"sites": {"Hf": {"Vzz_1e21_V_per_m2": -8.04, "asymmetry": 0.95, "isotope": "177Hf", "quadrupole_coupling_size_MHz": 655, "highest_NQR_line_MHz": 127}, "Ti": {"Vzz_1e21_V_per_m2": -2.65, "asymmetry": 0.0, "Vzz_axis": "along c (towards a neighbouring Ti)", "isotope": "49Ti", "quadrupole_coupling_size_MHz": 15.8, "highest_NQR_line_MHz": 3.4}, "Sn": {"Vzz_1e21_V_per_m2": 11.8, "asymmetry": 0.52}}}, "structure": {"cell": {"a": 8.252, "c": 5.533}, "sites": [["Hf", "6g", 0.2398, 0, 0.25], ["Ti", "4d", "1/3", "2/3", 0], ["Sn", "6g", 0.5996, 0, 0.25]], "relaxed_in": "r²SCAN", "starting_structure": "a guess, made by putting other elements into another crystal's structure, and relaxing or resizing it with learned potentials"}, "ground_state": {"method": "r²SCAN", "program": "dft", "energy_above_hull_meV_per_atom": 0, "magnetic_order": "none"}, "notes_on_the_results": {"notes": ["At Hf and Sn, a coarser mesh of k-points may change the gradient by up to a quarter, or by 0.04 × 10²¹ V/m² where it is small.", "Where the asymmetry is near 1, Vzz's sign and axis say little."]}, "run_times": {"this_property": ["r²SCAN single point with electric field gradients (16 atoms, 768 k-points): 22 s on 16 vCPUs (Intel Xeon).", "r²SCAN single point with electric field gradients (16 atoms, 324 k-points): 92 s on 4 vCPUs (Intel Xeon).", "Together these used 12 vCPU-minutes."]}}